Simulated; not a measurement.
{"formula": "Ba3SnP3", "space_group": "P2_1/c", "property": "surface energy and band edges", "of": {"face": "(0 0 1)", "termination": "Ba, with Ba at 0.18 Å and Sn at 0.50 Å beneath it as cut"}, "method": {"name": "r²SCAN+rVV10 on a slab, with HSE06 for the band edges that are marked so", "program": "dft", "known_error": "In our tests on ten faces, ionisation energies were on average 0.4 eV off in HSE06 and 0.8 in r²SCAN, and up to 1.1 and 1.7 too low (MgO), and seven faces' affinities 0.3 and 0.4 eV off on average, and up to 0.9 and 1.2; the surface energy is untested."}, "notes": ["The band edges are the crystal's own, and leave out the face's states in the gap.", "The cut breaks 12.5 Ba–P (3.18 to 3.70 Å) and 1.8 Sn–P (2.49 Å) bonds per nm², besides 1.8 Ba–P (3.84 Å) contacts, for the two new faces together.", "The slab is bare and stoichiometric. A learned potential (PET-OMat) chose its cut and starting positions, from which r²SCAN+rVV10 relaxed it, with its middle held. A reconstruction may have been missed.", "The values leave out spin–orbit coupling."], "caution": "Some of these results are doubtful; see the notes after them.", "structure": {"cell": {"a": 8.819, "b": 12.697, "c": 8.625, "beta": 114.23}, "sites": [["Ba", "4e", 0.0001, 0.1648, 0.0088], ["Ba", "4e", 0.2321, 0.5696, 0.2016], ["Ba", "4e", 0.4396, 0.2053, 0.821], ["Sn", "4e", 0.3354, 0.5062, 0.8616], ["P", "4e", 0.1664, 0.1322, 0.433], ["P", "4e", 0.2574, 0.6972, 0.8749], ["P", "4e", 0.3407, 0.0314, 0.0806]], "relaxed_in": "r²SCAN+rVV10", "starting_structure": "a calculated one from the Materials Project", "slab": {"atoms": 84, "thickness_A": 23.6, "surface_cell": {"a": 8.82, "b": 12.7, "gamma": 90.0}}}, "values": {"surface_energy_J_per_m2": 0.7, "ionisation_energy_eV": 2.79, "electron_affinity_eV": 1.76, "ionisation_energy_hse06_eV": 2.84, "electron_affinity_hse06_eV": 1.46, "gap_at_face_eV": 0.07, "empty_surface_states_below_conduction_bottom_eV": 0.96, "tensile_surface_stress_averaged_over_directions_N_per_m": 0.4, "outer_atoms_move_out_from_slab_middle_A": {"Ba": -0.11}}, "ground_state": {"method": "r²SCAN+rVV10", "program": "dft", "energy_above_hull_meV_per_atom": 0, "magnetic_order": "none"}, "notes_on_the_results": {"notes": ["Relaxing moves Ba atoms by up to 1.2 Å, so the values are of a face that has rearranged, and may no longer end as it was cut.", "The remaining notes are on the crystal's structure and ground state.", "At its size, the gap in r²SCAN+rVV10 is typically 20 to 40% too narrow, by our tests, and can be under half the real one."]}, "run_times": {"this_property": ["The learned potential PET-OMat, first guess at the structure, which DFT may not use (28 atoms): 8 s on 4 vCPUs (Intel Xeon).", "The learned potential PET-OMat, screening and relaxations of candidate slabs, 3 runs (at most 128 atoms): from 75 s (1 face) to 13 min (15 faces) on 16 vCPUs, summing to 17 min.", "r²SCAN+rVV10 relaxation in a fixed cell, 12 runs (cell with vacuum): from 27 s (28 atoms, 4 k-points, 5 steps) to 3.5 min (84 atoms, 6 k-points, 9 steps) on 16 vCPUs (AMD EPYC), summing to 16 min.", "r²SCAN+rVV10 single point, 19 runs: from 14 s (28 atoms, 9 k-points, cell with vacuum) to 3.1 min (84 atoms, 35 k-points, cell with vacuum) on 16 vCPUs (AMD EPYC), summing to 20 min.", "r²SCAN+rVV10 single point (28 atoms, 4 k-points, cell with vacuum): 55 s on 4 vCPUs (AMD EPYC).", "HSE06 single point with band energies (28 atoms, 10 k-points, bands at 6 k-points): 41 s on 32 vCPUs (AMD EPYC).", "r²SCAN+rVV10 single point with band energies, 5 runs: from 12 s (28 atoms, 12 k-points, bands at 1 k-point) to 5.5 min (84 atoms, 12 k-points, bands at 14 k-points, cell with vacuum) on 16 vCPUs (AMD EPYC), summing to 11 min.", "HSE06 single point, 2 runs (28 atoms, cell with vacuum): 6.2 min (4 k-points) and 17 min (9 k-points) on 16 vCPUs (AMD EPYC).", "HSE06 single point, 3 runs (56 atoms, cell with vacuum): from 80 min (4 k-points) to 2.1 h (6 k-points) on 32 vCPUs (AMD EPYC), summing to 5.2 h.", "Together these used 191 vCPU-hours.", "These runs were for 5 cuts of its faces together."]}}